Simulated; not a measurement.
{"formula": "AgAuF4", "space_group": "I4/mcm", "property": "point defect", "of": {"defect": "O on F's site"}, "method": {"name": "r²SCAN supercell at one k-point, searched from several starting structures in PBEsol, corrected for its size, and set against HSE06's band edges", "program": "VASP 6.6.1, with our DFT code for the band edges and the permittivity, our DFT code for the search for higher spins, and pydefect 0.10.1 for the correction", "known_error": "Twenty-four acceptors' levels were 0.26 eV from measured ones on average, and mostly too deep; formation energies were 0.5 eV off for Schottky and Frenkel pairs, nearly all in halides, and a like calculation of neutral oxygen vacancies was 0.8 eV off."}, "notes": ["Charges from +1 to −1 were calculated, in a supercell of 60 atoms whose images lie 10.5 Å apart. There, at one mean-value k-point, away from Γ, VASP relaxed eight defect structures with PBEsol, and then, with r²SCAN, the best at each charge that the defect held. A relaxation stops, often at its first step in the second functional, once it is predicted to gain under 4 meV more in the first or 8 meV in the second, and that gain is counted. One that runs out of steps may have up to 50 meV left. The size correction (after Kumagai and Oba) uses a static permittivity of 5.6 to 6.9 by axis.", "F₂ and O₂ are taken as no richer than at 1000 K and 1 bar, and all else is at 0 K.", "The remaining notes are on the crystal's structure and ground state.", "r²SCAN puts Cu's and Ag's filled d levels too high, so such a compound's gap is typically 1 to 2 eV too narrow, and can close."], "caution": "Some of these results are doubtful; see the notes after them.", "values": {"host_band_gap_eV": 2.67, "stable_charges": null, "transition_levels": [{"charges": "+1/0", "above_valence_band_eV": null, "below_conduction_band_eV": null}, {"charges": "0/-1", "above_valence_band_eV": null, "below_conduction_band_eV": null}], "formation_energy_with_fermi_level_at_valence_band_top_eV": {"+1": null, "0": null, "-1": 3.41}, "formation_energy_with_fermi_level_in_mid_gap_eV": null, "growth_for_these_energies": {"favours_the_defect": "most", "chemical_potentials_from_elements_at_0_K_eV": {"O": -1.1, "F": -1.81}, "in_equilibrium_with": ["elemental Au", "O₂ gas at 1000 K and 1 bar", "solid AgF from our own calculations"]}, "unpaired_electrons": {"+1": null, "0": 1, "-1": 0}}, "structure": {"cell": {"a": 5.731, "c": 10.746}, "sites": [["Ag", "4a", 0, 0, 0.25], ["Au", "4d", 0, 0.5, 0], ["F", "16l", 0.1709, 0.6709, 0.1277]], "relaxed_in": "r²SCAN", "starting_structure": "a measured one from the Crystallography Open Database"}, "ground_state": {"method": "r²SCAN", "program": "our DFT code", "energy_above_hull_meV_per_atom": 0, "magnetic_order": "none"}, "notes_on_the_results": {"notes": ["Aligned by the mean electrostatic potential, HSE06's valence-band top lies 0.91 eV below r²SCAN's, and its conduction-band bottom 0.59 eV above r²SCAN's, whose gap is 1.17 eV with the supercell's settings. These values leave out spin–orbit coupling, which narrows the ground state's gap by 0.03 eV. Unless it is said below, a deep level stays put while those edges move, so its depth changes by that edge's shift.", "At a charge of −1, it has 1 Au at 1.94 Å and 2 Ag at 2.19 Å, where F had 1 Au at 1.95 Å. At a charge of 0, with one unpaired electron and 83% of the atoms' spin on one O and two Ag, it has 1 Au at 1.93 Å and 2 Ag at 2.16 Å, where F had 1 Au at 1.95 Å. At a charge of +1, it has 1 Au at 1.93 Å and 2 Ag at 2.12 Å, where F had 1 Au at 1.95 Å.", "Where a closed shell's last filled and first empty orbitals lay close in energy and were at least partly localised, our DFT code relaxed it in r²SCAN both without spin and as a triplet. For the charge of +1, where they lay 0.09 eV apart, the triplet lies 0.83 eV higher than the closed shell once the spread carriers have moved with the band edges (0.08 eV lower before). So the spin at +1 is unsure in r²SCAN. For the charge of −1, where they lay 0.43 eV apart, the triplet lies 0.35 eV higher than the closed shell. No state with opposed spins and no net moment was sought.", "The following capture's numbers are only for information, and aren't settled, since the energy of one of its two charges isn't. At a charge of −1 the defect can capture a hole from the valence-band top, which frees 1.98 eV. The atoms then move, by 1.6 amu^½ Å in mass-weighted distance, and give 0.20 eV to phonons, so the emission peaks at 1.78 eV. Of that relaxation, 0.13 eV is the correction for the cell's size, mostly for the ions' polarisation beyond it. The motion and its forces are only those within the cell. They relax too little within the cell for the phonons' energy to be told from noise, but by a classical estimate the band is 0.24 eV wide at half its height at 300 K. As it came, that energy is 39 meV, for a Huang–Rhys factor of 5.2, which is only for information. The two states' parabolas cross 3.9 eV up, which is the classical barrier to capture without light. Any error in HSE06's gap passes into these energies. With so little relaxation the barrier can't be told from noise either. In our tests in GaN, this method's emission peaks were 0.15 to 0.9 eV too low.", "This method gives each carrier all of its band edge's move from r²SCAN to HSE06, or none of it, though a carrier may really take a part. Carriers that several atoms near the defect share are given none, which may leave the calculated state too low at a charge of +1 and 0. So the energy at a charge of +1 or 0 turns on that, and isn't settled. That leaves the list of stable charges, the formation energy in mid-gap and the levels (+1/0) and (0/−1) unsettled.", "These further numbers aren't settled. At a charge of 0 the search for a trapped hole found one that is bound by 1.55 eV, but only 24% of it lies on its leading atom. The distortion that traps the hole costs 0.19 eV, so that its light would peak at 0.93 eV.", "These numbers aren't settled, and are only for information. Counted from the valence-band top, the runs put the level (+1/0) at 0.48 eV and the level (0/−1) at 1.98 eV. In mid-gap the formation energy came out at 1.43 eV.", "Only the nearest neighbours are listed, so longer bonds may be left out. HSE06 often makes so wide a gap too narrow, by a few tenths of an eV or, in the widest, by over 2 eV, so levels may lie further from one edge or both than is given, and one just inside the true gap may be missed. The edges' error also passes into the formation energies of charged states, and of those with a shallow or localised carrier.", "With two or more holes, this defect may have a lower structure than the search found, since the atoms around it can then bond or move in more ways than were tried. So the values that this is likeliest to change aren't given, and the others are for the structures that were found."]}, "run_times": {"this_property": ["Our DFT code, r²SCAN single point, 2 runs (12 atoms): 8 s (75 k-points) and 9 s (245 k-points) on 4 vCPUs (AMD EPYC).", "Our DFT code, HSE06 single point with band energies (12 atoms, 5×5×5 k-mesh, bands at 1 k-point): 54 s on 16 vCPUs (AMD EPYC).", "Our DFT code, r²SCAN single point with band energies (12 atoms, 5×5×5 k-mesh, bands at 4 k-points): 8 s on 4 vCPUs (AMD EPYC).", "Our DFT code, r²SCAN DFPT Γ-point phonons, permittivity and Born charges with their ground state (12 atoms, 147 k-points, further k-points of its own for the field's response): 42 s on 16 vCPUs (AMD EPYC).", "pydefect, finite-size charge corrections, 17 runs: 2 to 4 s each on 4 vCPUs (AMD EPYC), summing to 51 s.", "Our DFT code, r²SCAN relaxation of a supercell's atoms, to compare its spins, 4 runs (60 atoms, 1 k-point): from 84 s (3 steps) to 21 min (spin-polarised, 12 steps) on 4 vCPUs (Intel Xeon), summing to 31 min.", "Its runs, timed or not, include those on the perfect crystal, and any on an element, but not those behind its hull of competing phases."]}}